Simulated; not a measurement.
{"formula": "Na4Li5(BO3)3", "space_group": "C2/c", "property": "lattice thermal conductivity", "of": {"temperature_K": 600}, "method": {"name": "the phonons' Boltzmann equation with three-phonon, four-phonon and isotope scattering, and wave-like tunnelling between branches, on forces from r²SCAN", "program": "The DFT code, phono3py 4.13 and FourPhonon 1.3, with our own scripts for the force constants", "known_error": "In our tests near 300 K, some in PBEsol, crystals that were too anharmonic for this method or had imaginary modes came out at 0.3 to 4 times the measured value."}, "notes": ["An element's sites are numbered in the order in which the structure lists them.", "Wavevectors q are in the reciprocal axes of the conventional cell.", "The remaining notes are on the crystal's structure and ground state.", "The gap in r²SCAN is typically 20 to 30% too narrow, by our tests."], "caution": "Some of these results are doubtful; see the notes after them.", "structure": {"cell": {"a": 12.366, "b": 7.299, "c": 9.73, "beta": 107.64}, "sites": [["Na", "8f", 0.1213, 0.2423, 0.0154], ["Na", "8f", 0.2217, 0.4448, 0.285], ["Li", "4e", 0, 0.2783, 0.25], ["Li", "8f", 0.0455, 0.0312, 0.6397], ["Li", "8f", 0.0929, 0.3899, 0.5116], ["B", "4e", 0, 0.6049, 0.25], ["B", "8f", 0.1676, 0.0844, 0.404], ["O", "4e", 0, 0.7929, 0.25], ["O", "8f", 0.0275, 0.4943, 0.6448], ["O", "8f", 0.088, 0.1205, 0.4765], ["O", "8f", 0.1455, 0.1463, 0.2632], ["O", "8f", 0.2365, 0.4853, 0.0291]], "relaxed_in": "r²SCAN", "starting_structure": "a measured one from the Crystallography Open Database"}, "values": {"conductivity_W_per_m_K": null}, "ground_state": {"method": "r²SCAN", "program": "dft", "energy_above_hull_meV_per_atom": 0, "magnetic_order": "none"}, "notes_on_the_results": {"notes": ["The conductivity isn't settled, since at 600 K the calculated widths of its phonons are on average 12.8% of their frequencies, and we trust this perturbation theory only up to 8%. Without four-phonon scattering, whose calculated rates are unsure once they are so high, the mean width would be 6.5%. The fitted force constants give no imaginary phonon.", "The solution itself came to 1.22 W/(m K), as a mean over directions. That and the figures below may be far off, and count as no values. In our tests, crystals that were too anharmonic mostly came out at 0.4 to 0.9 times their measured conductivities, but CuI at 4 times. The force constants were fitted to the forces in 70 randomly displaced supercells, with Born charges found by perturbation theory with r²SCAN.", "By direction, the solution came to 1.26 W/(m K) along a, 1.10 along b and 1.37 along c, and its principal values are 1.10, 1.13 and 1.42. The lowest lies along b.", "The heat capacity is 3.63 MJ/(m³ K). In displacements as large as classical thermal motion's, the cubic forces are 22% of the harmonic ones. The strongest bonds set that figure, which says little of a loosely held atom. Over all the modes, most of which carry little heat, the phonons' widths are on average 12.8% of their frequencies, and would be 6.5% without four-phonon scattering. Four-phonon collisions make 38% of the scattering of those that carry the heat.", "Half of the heat is carried by phonons below 66 cm⁻¹, and nine tenths below 270, in a spectrum that reaches 1364 and whose widest gap runs from 962 to 1191. Half is carried by free paths of over 2.2 nm, in modes that hold 0.44% of the heat capacity. Half is carried by phonons that are faster than 3.1 km/s, and half by those that live longer than 0.71 ps. These medians follow whichever modes still carry the heat, so more scattering can raise them.", "By frequency, in steps of 100 cm⁻¹ from zero, the shares of the heat are 72, 12, 8, 1, 2 and 2%, with 3% above 600. By branch, counted from the lowest at each wavevector, the first 6 carry 21, 30, 14, 3, 3 and 1%, and the other 120 together 28%.", "These are the 8 modes with the largest shares of the heat on this mesh of 90 wavevectors, each with its number of equivalent wavevectors, its frequency, speed and lifetime, and their joint share: branch 3 at q = (1/3, 0, 0), ×2, 58 cm⁻¹, 5.5 km/s, 2.0 ps, 6.6%; branch 2 at q = (1/3, 0, 0), ×2, 35 cm⁻¹, 3.9 km/s, 3.8 ps, 6.4%; branch 2 at q = (0, 0, 1/3), ×2, 46 cm⁻¹, 3.8 km/s, 2.2 ps, 4.7%; branch 2 at q = (1/3, 1/5, 0), ×4, 47 cm⁻¹, 3.2 km/s, 2.0 ps, 4.2%; branch 1 at q = (1/3, 1/5, 0), ×4, 41 cm⁻¹, 3.3 km/s, 1.8 ps, 4.0%; branch 3 at q = (0, 1/5, 0), ×2, 66 cm⁻¹, 6.7 km/s, 0.74 ps, 3.6%; branch 2 at q = (1/3, 1/5, −1/3), ×4, 67 cm⁻¹, 3.8 km/s, 1.1 ps, 3.5%; branch 1 at q = (1/3, 0, 0), ×2, 32 cm⁻¹, 3.4 km/s, 2.1 ps, 2.8%. The modes nearest Γ also stand for the longer waves that the mesh misses, so their shares, and those of the lowest frequencies, depend on the mesh. The four-phonon rates are sampled at random, so the lifetime and share of a mode that is scattered mostly that way can be far off.", "It would be 23% higher without four-phonon scattering, 1% higher with one isotope of each element, and the same by relaxation times. Tunnelling between modes gives 73% of it, or 0.89 W/(m K), which is left out of the shares of the heat above. Our own correction for the longest sound waves, which phono3py's mesh samples poorly, gives 5% of the conductivity. In grains of 100 nm, whose walls scatter every phonon, it is 1.20 W/(m K), or 98% as much. That includes 0.89 W/(m K) of tunnelling, which was calculated again with the walls' scattering added to the modes' widths. Of the heat in those grains, tunnelling aside, half is carried below 66 cm⁻¹ and nine tenths below 279, and the lowest three branches carry 64%. With tunnelling, the conductivity within such a grain is 1.23 W/(m K) along a, 1.09 along b and 1.36 along c. Tunnelling isn't calculated again for the mean values without four-phonon scattering and with one isotope of each element, but is held at 0.89 W/(m K).", "By the fitted force constants, the lowest optical mode at Γ is 81 cm⁻¹, with 46% of its kinetic energy on O (16% on O2 and 14% on O3), 37% on Na (22% on Na1 and 15% on Na2) and 15% on Li; and the lowest mode of the waves that double the cell, at q = (0, 0, 1/2), is 46 cm⁻¹, moving the atoms mostly along b, with 50% of its kinetic energy on O (13% on O2 and 11% on O4), 31% on Na (16% on Na1 and 15% on Na2) and 10% on Li. A mode can be low because its atoms are heavy, so these shares needn't show which atom is held most loosely.", "At 600 K its phonons are strongly damped. Heat then also shifts their frequencies, which is left out, and can change the value by a third or more.", "A separate calculation of its harmonic spectrum, by frozen waves, found no imaginary mode at its own wavevectors."]}, "run_times": {"this_property": ["Drawing of randomly displaced supercells: 7 s on 4 vCPUs (AMD EPYC).", "r²SCAN single point, 74 runs: from 5 s (210 atoms, 1 k-point) to 51 s (210 atoms, 4 k-points) on 16 vCPUs, summing to 24 min.", "r²SCAN DFPT permittivity and Born charges with their ground state (42 atoms, 24 k-points, further k-points of its own for the field's response): 17 s on 16 vCPUs (AMD EPYC).", "phono3py and FourPhonon, phonon Boltzmann transport with three-phonon scattering and randomly sampled four-phonon processes, after a fit of force constants to given forces (42 atoms, 90 three-phonon q-points): 15 min on 16 vCPUs (AMD EPYC).", "Together these used 10 vCPU-hours."]}}